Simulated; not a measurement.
{"formula": "MgIn2VF6", "space_group": "Fm-3m", "property": "phonon spectrum", "method": {"name": "harmonic phonons by finite displacements in r²SCAN+U", "program": "The DFT code for the forces and phonopy 4.13 for the interpolation, with our own scripts for the force constants and sums", "known_error": "In our tests of r²SCAN on magnetic insulators, mostly with a U, the highest optical frequency at Γ, without any longitudinal shift, was typically 1% from the measured one and at worst 35% (17 crystals), and the entropy, which lacks the spins' part, up to 22% too low (4)."}, "notes": ["The force constants are from frozen waves at 3 distinct wavevectors, on a superlattice that is at least 11 Å across.", "The LO–TO splitting is from Born charges and ε∞ found by perturbation theory with PBEsol+U, on the crystal as relaxed in PBEsol+U, with a U of 2.4 eV on V, so the longitudinal modes and the highest frequency are less sure than the rest.", "The optical frequencies at Γ are without the shift of the longitudinal modes.", "The sums over the modes are given whether or not the crystal survives to each temperature, and leave out anharmonicity, thermal expansion and the spins' part.", "An instability between the calculated wavevectors could be missed, as could a weak one to a uniform strain.", "The Debye temperature is that of a Debye spectrum with the same mean frequency, and can lie far from the usual one, which rests on the sound waves.", "The dispersion's lines are in the reciprocal axes of the conventional cell, and run from Γ up to the wave that doubles the primitive cell. A point with * is interpolated, which is least sure for the lowest branches, and can make a real mode imaginary. At ζ = 0 the longitudinal modes have their shift for that direction.", "The remaining notes are on the crystal's structure and ground state.", "In our tests on five chlorides and bromides, the gap in r²SCAN with a U was up to 1.5 eV too narrow. We have tested no fluoride, whose gap may be several eV too narrow.", "r²SCAN+U can choose the wrong magnetic order, or give one to a crystal that really has none."], "caution": "The crystal's structure or ground state is in some doubt; see the notes after the results.", "structure": {"cell": {"a": 8.254}, "sites": [["Mg", "4a", 0, 0, 0], ["In", "8c", 0.25, 0.25, 0.25], ["V", "4b", 0.5, 0.5, 0.5], ["F", "24e", 0.244, 0, 0]], "relaxed_in": "r²SCAN+U (U = 1 eV on V)", "starting_structure": "a calculated one from the Alexandria database"}, "values": {"has_imaginary_modes": false, "highest_frequency_cm-1": 483, "optical_frequencies_at_gamma_cm-1": [40, 40, 40, 53, 53, 53, 94, 94, 94, 148, 148, 148, 176, 176, 176, 204, 204, 204, 332, 332, 332, 349, 349, 418, 418, 418, 475], "highest_longitudinal_frequency_at_gamma_cm-1": 478, "frequencies_at_zone_boundary_cm-1": {"X": [36, 36, 37, 61, 61, 96, 104, 111, 111, 121, 121, 137, 137, 163, 177, 180, 180, 201, 212, 212, 253, 330, 330, 350, 386, 411, 418, 418, 418, 454], "L": [44, 44, 49, 49, 69, 74, 104, 104, 104, 104, 142, 142, 154, 154, 188, 188, 190, 193, 205, 205, 270, 288, 288, 322, 377, 377, 414, 414, 471, 483]}, "dispersion_cm-1": {"(ζ, 0, 0)": {"ζ = 0": [0, 0, 0, 40, 40, 53, 53, 53, 94, 94, 94, 123, 148, 148, 148, 176, 176, 176, 204, 204, 260, 332, 332, 336, 349, 349, 418, 418, 475, 478], "ζ = 1/2*": [31, 31, 49, 52, 52, 67, 67, 82, 93, 120, 120, 144, 144, 167, 176, 178, 178, 205, 205, 206, 224, 321, 331, 331, 350, 383, 419, 419, 464, 473], "ζ = 1": [36, 36, 37, 61, 61, 96, 104, 111, 111, 121, 121, 137, 137, 163, 177, 180, 180, 201, 212, 212, 253, 330, 330, 350, 386, 411, 418, 418, 418, 454]}, "(ζ, ζ, 0)": {"ζ = 0": [0, 0, 0, 40, 40, 53, 53, 53, 94, 94, 94, 123, 148, 148, 148, 176, 176, 176, 204, 204, 260, 332, 332, 336, 349, 349, 418, 418, 475, 478], "ζ = 1/2*": [35, 47, 47, 52, 68, 81, 87, 91, 116, 118, 136, 144, 149, 157, 170, 186, 194, 195, 205, 220, 240, 289, 319, 342, 368, 377, 413, 419, 466, 474], "ζ = 1": [36, 36, 37, 61, 61, 96, 104, 111, 111, 121, 121, 137, 137, 163, 177, 180, 180, 201, 212, 212, 253, 330, 330, 350, 386, 411, 418, 418, 418, 454]}, "(ζ, ζ, ζ)": {"ζ = 0": [0, 0, 0, 40, 40, 53, 53, 53, 94, 94, 94, 123, 148, 148, 148, 176, 176, 176, 204, 204, 260, 332, 332, 336, 349, 349, 418, 418, 475, 478], "ζ = 1/4*": [33, 33, 51, 51, 59, 68, 68, 71, 107, 107, 110, 135, 148, 148, 167, 183, 183, 188, 206, 206, 266, 305, 305, 326, 368, 368, 416, 416, 473, 482], "ζ = 1/2": [44, 44, 49, 49, 69, 74, 104, 104, 104, 104, 142, 142, 154, 154, 188, 188, 190, 193, 205, 205, 270, 288, 288, 322, 377, 377, 414, 414, 471, 483]}}, "density_of_states": {"bin_width_cm-1": 25, "percent_of_modes": [0, 10, 8, 7, 7, 11, 7, 8, 8, 3, 1, 2, 3, 4, 4, 3, 7, 0, 5, 1]}, "mean_frequency_cm-1": 206, "mean_frequency_by_element_cm-1": {"Mg": 322, "In": 59, "V": 245, "F": 230}, "debye_temperature_of_the_mean_frequency_K": 396, "widest_gap_cm-1": 18, "branch_groups": [{"branches": 21, "range_cm-1": [0, 270], "kinetic_energy_percent": {"F": 60, "In": 28}}, {"branches": 9, "range_cm-1": [288, 483], "kinetic_energy_percent": {"F": 61, "Mg": 27, "V": 11}}], "zero_point_energy_meV_per_atom": 38.4, "vibrational_free_energy_meV_per_atom": {"50 K": 38, "100 K": 33, "200 K": 14, "298 K": -15, "600 K": -145, "1000 K": -376}, "vibrational_entropy_J_per_K_mol_atoms": {"50 K": 4.8, "100 K": 12.1, "200 K": 24.0, "298 K": 32.5, "600 K": 49.0, "1000 K": 61.5}, "isochoric_heat_capacity_J_per_K_mol_atoms": {"50 K": 7.4, "100 K": 13.9, "200 K": 20.1, "298 K": 22.4, "600 K": 24.3, "1000 K": 24.7}, "isochoric_specific_heat_at_298_K_J_per_g_K": 0.535, "mean_on_site_force_constant_N_per_m": {"Mg": 161, "In": 33, "V": 214, "F": 76}, "rms_displacement_along_one_axis_at_298_K_Å": {"Mg": 0.086, "In": 0.165, "V": 0.08, "F": 0.133}, "rms_displacement_along_one_axis_at_0_K_Å": {"Mg": 0.051, "In": 0.054, "V": 0.042, "F": 0.072}}, "ground_state": {"method": "r²SCAN+U", "program": "dft", "energy_above_hull_meV_per_atom": 76, "magnetic_order": "ferromagnetic", "kind_of_order_is_decided_in_this_method": false}, "notes_on_the_results": {"notes": ["The zone's boundary is listed only where a wave doubles the cell. The softest mode there has 98% of its kinetic energy on In, and moves the atoms mostly across the wavevector. In moves furthest.", "The forces are those of its calculated ferromagnetic order at 0 K.", "The remaining notes are on the crystal's structure and ground state.", "The magnetic order is undecided, since the lowest states are too close to rank with confidence.", "The gap depends on the order: in r²SCAN+U and on the same k-points, another state, with opposed spins and no net moment, has a gap that is 0.07 eV wider."]}, "run_times": {"this_property": ["r²SCAN+U single point (10 atoms, 6×6×6 k-mesh, spin-polarised): 14 s on 4 vCPUs (AMD EPYC).", "r²SCAN+U single point, 12 runs (spin-polarised): from 15 s (10 atoms, 6×6×6 k-mesh) to 37 s (20 atoms, 108 k-points) on 16 vCPUs (AMD EPYC), summing to 4.8 min.", "PBEsol+U single point (10 atoms, 4×4×4 k-mesh, spin-polarised): 7 s on 4 vCPUs (AMD EPYC).", "PBEsol+U relaxation, 2 runs (10 atoms, spin-polarised): 11 s (4×4×4 k-mesh, 5 steps) and 13 s (7×7×7 k-mesh, 2 steps) on 4 vCPUs (AMD EPYC).", "PBEsol+U single point with band energies, 3 runs (10 atoms, 7×7×7 k-mesh, spin-polarised): from 9 s (bands at 12 k-points) to 12 s (bands at 21 k-points) on 4 vCPUs (AMD EPYC), summing to 33 s.", "PBEsol+U DFPT permittivity and Born charges with their ground state (10 atoms, 6×6×6 k-mesh, further k-points of its own for the field's response, spin-polarised): 17 s on 16 vCPUs (AMD EPYC).", "phonopy, phonon spectrum and thermal properties from given force constants (10 atoms): 2 s on 4 vCPUs (AMD EPYC).", "phonopy, phonon density of states from given force constants (10 atoms): 2 s on 4 vCPUs (AMD EPYC).", "phonopy, phonon dispersion from given force constants (10 atoms): 2 s on 4 vCPUs (AMD EPYC).", "Together these used 88 vCPU-minutes."]}}